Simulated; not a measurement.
{"series": "Core levels after adsorption of light diatomic gases on bare α-Al₂O₃(0001)", "what_changes": "the molecule", "about": "These values are gathered from the members' own records, and the series may have further members that aren't given here. A pair of members is compared in the methods that have both. The methods disagree on it if two put it in opposite orders, each by more than any stated margin, and it's otherwise too close to tell if one is within that margin. Signs are counted likewise. A percentage is null where the mean size is within the margin. Agreement between methods doesn't show that they're right.", "quantities": [{"quantity": "shift from the substrate's own line, of a surface atom that the species has changed, in eV", "methods_and_checks": ["Plane-wave PAW DFT in VASP 6.6.1, as the difference of total energies with and without a core hole, corrected on a surface for the hole's periodic images. Each functional takes the same structure, which r²SCAN+rVV10 in our DFT code relaxed, mostly from a learned potential's proposal. Each element's binding energies are tied to one measured line, so the functionals' agreement on their size shows little, and it's their changes between members that test them. The runs have a frozen core, and on our test molecules r²SCAN's 2p shifts of Al, Si, P and S were on average 6 to 7% larger than all-electron PySCF's, by up to 0.6 eV, and some metals' were off by as large a share or more. A small shift whose initial- and final-state parts nearly cancel can be off by a larger one. A member with unlike atoms of an element gives the sort that its note names. Unless the quantity names an element, that atom can be of another element from one member to the next, as the one that binds comes first. Outside metals each face has its own zero, its vacuum level, so a change of binding energy between faces includes that of their potentials, and spectra wouldn't show it as it stands. Members can differ in their site and coverage, and their own records have the known errors."], "members": [{"member": "N2", "note": "2p3/2 of surface Al bonded to 3 O, and to N of the species", "r²SCAN": 0.3, "HSE06": 0.37, "PBEsol": 0.39}, {"member": "CO", "note": "2p3/2 of surface Al bonded to 3 O, and to C of the species", "r²SCAN": 0.11, "HSE06": 0.18, "PBEsol": 0.19}], "agreement": {"margin": 0.1, "all methods": {"on_each_member's_sign": {"agree": 2, "disagree": 0}, "on_each_pair's_order": {"agree": 1, "disagree": 0}}, "HSE06 against r²SCAN": {"on_each_member's_sign": {"agree": 2, "disagree": 0}, "on_each_pair's_order": {"agree": 1, "disagree": 0}, "mean_difference": 0.07, "mean_absolute_difference_as_percent_of_the_mean_size": 34.1, "mean_absolute_difference_in_changes_between_members_as_percent_of_their_mean_size": 0.0}, "PBEsol against r²SCAN": {"on_each_member's_sign": {"agree": 2, "disagree": 0}, "on_each_pair's_order": {"agree": 1, "disagree": 0}, "mean_difference": 0.085, "mean_absolute_difference_as_percent_of_the_mean_size": 41.5, "mean_absolute_difference_in_changes_between_members_as_percent_of_their_mean_size": 5.3}}}]}